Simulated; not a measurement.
{"formula": "TaMnRh2", "space_group": "I4/mmm", "property": "magnetocrystalline anisotropy and orbital moments", "method": {"name": "r²SCAN with spin–orbit coupling, in the projected form, by second variation, summed by tetrahedra", "program": "dft", "known_error": "On 20 ferromagnetic metals in our tests, given their measured structures and orders, it had the measured easy direction for 16 and the anisotropy constant within a factor of two for 10, but another order can reverse its sign. r²SCAN has no unique form for spins that can tilt. On 60 random magnets with small cells, in the DFT code but with smearing, older PAW data and coarser k-meshes, the spin–orbit part in its multicollinear form, which we trust less, differed from the projected form's by a median of 21%, and had the other sign for 6. In the projected form, second variation came within 10% of self-consistent runs for 56 of the 58 of those that had both."}, "notes": ["The anisotropy is for 0 K, and includes the dipolar energy. We haven't tested the orbital moments against measurements.", "The remaining notes are on the crystal's structure and ground state.", "r²SCAN can give a metal moments that are too large, or that the real one lacks, and can choose the wrong order."], "caution": "Some of these results are doubtful; see the notes after them.", "values": {"anisotropy_constant_MJ_per_m3": -0.075, "anisotropy_energy_meV_per_magnetic_atom": -0.028, "easy_plane_at_right_angles_to": "c", "direction_is_clear_of_the_k_point_error": false, "orbital_moments_μB": {"spins along c": {"Mn": 0.004}, "spins along a": {"Mn": 0.008}}}, "structure": {"cell": {"a": 4.136, "c": 6.96}, "sites": [["Ta", "2a", 0, 0, 0], ["Mn", "2b", 0, 0, 0.5], ["Rh", "4d", 0, 0.5, 0.25]], "relaxed_in": "r²SCAN", "starting_structure": "a calculated one from the Alexandria database"}, "ground_state": {"method": "r²SCAN", "program": "dft", "energy_above_hull_meV_per_atom": 0, "magnetic_order": "antiferromagnetic"}, "notes_on_the_results": {"notes": ["In the calculated order, spins are opposed in all of the Mn–Mn pairs at 4.14 Å and in half at 4.55 Å. The real crystal's pattern can be another.", "Spin–orbit coupling is added to the collinear state by second variation. In r²SCAN the spin moments within atomic spheres are Mn ±3.97 μB.", "The spins come out lying in the plane at right angles to c. Along c they cost 0.0280 meV per magnetic atom more, so K = −0.075 MJ/m³, to within about 0.070 from the k-points and how they are summed. K is too near its error, so which direction is easier isn't settled.", "In meV per magnetic atom, the energy along a less that along c is made of −0.101 from spin–orbit coupling in second variation with smearing, +0.052 from removing the smearing and +0.021 from the dipolar fields between the atoms (without a sample's shape). Half the change in each element's spin–orbit energy is Ta +0.189, Mn −0.211, Rh −0.063. That splits what two elements cause together equally between them, and would add up to the first part if second order were exact. The shares leave out what removing the smearing adds, so they are at best a rough guide to which element causes the anisotropy.", "Orbital moments are means over a site's atoms, projected on orthogonalised (Löwdin) atomic orbitals, in second variation, and positive where parallel to the atom's spin.", "The elements' parts nearly cancel, so second variation may be far off a self-consistent result.", "The dipolar part is summed over the spin density of the run without spin–orbit coupling. It leaves out each atom's field on itself, taking an atom to be all the points that lie nearest to it. With touching spheres as the atoms, it would be +0.022 meV per magnetic atom, in place of +0.021.", "In its projected form, r²SCAN sees the spin density only along the direction that is being tested, so a tilt of the spins away from that direction has no exchange field.", "The finest k-mesh has 6,561 points. The directions' energies are summed on it by tetrahedra, which have no smearing but converge more slowly with the k-mesh. The density, the spin and orbital moments and the elements' shares have a Gaussian smearing of 0.1 eV. The PAW data and the cutoff, of 528 eV, are the defaults of the DFT code."]}, "run_times": {"this_property": ["r²SCAN single point (16 atoms, 243 k-points, spin-polarised): 36 s on 8 vCPUs (Intel Xeon).", "NumPy and SciPy, dipolar sum over the spin density: 8 s on 8 vCPUs (Intel Xeon).", "r²SCAN single point with force-theorem magnetic anisotropy, continued from the converged state, 2 runs (16 atoms, 243 k-points, spin-polarised): 7.5 min (1,944-point k-mesh for the non-self-consistent bands) and 16 min (6,561-point k-mesh for the non-self-consistent bands) on 8 vCPUs (Intel Xeon).", "Together these used 3.3 vCPU-hours."]}}